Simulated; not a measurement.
{"formula": "AuAsO4", "space_group": "C2/c", "property": "point defect", "of": {"defect": "interstitial H"}, "method": {"name": "DD-RSH-CAM supercell at one k-point, with the atoms held where r²SCAN left them after a search in PBEsol, and corrected for its size", "program": "VASP 6.6.1, with our DFT code for the band gap and the permittivities, and pydefect 0.10.1 for the correction", "known_error": "This sort of defect wasn't checked systematically, but donors' levels deeper than 0.1 eV were 0.4 eV from measured ones on average, and anion vacancies' 0.2 eV."}, "notes": ["Charges from +1 to −3 were calculated, in a supercell of 48 atoms whose images lie 9.8 Å apart. There, at one mean-value k-point, away from Γ, VASP relaxed 21 defect structures with PBEsol, and then, with r²SCAN, the best at each charge that the defect held. A relaxation stops, often at its first step in the second functional, once it is predicted to gain under 4 meV more in the first or 8 meV in the second, and that gain is counted. One that runs out of steps may have up to 50 meV left. The size correction (after Kumagai and Oba) uses a static permittivity of 5.1 to 6.9 by axis.", "Only its likeliest places were calculated, so a lower one may have been missed.", "The remaining notes are on the crystal's structure and ground state.", "In our tests on compounds of Rh, Ir, Pd, Pt or Au with oxygen or a halogen, the gap in r²SCAN was typically 30 to 50% narrower than HSE06's, which may itself be too wide."], "caution": "Some of these results are doubtful; see the notes after them.", "values": {"stable_charges": null, "transition_levels": null}, "structure": {"cell": {"a": 8.031, "b": 5.879, "c": 7.849, "beta": 96.33}, "sites": [["Au", "4c", 0.25, 0.25, 0], ["As", "4e", 0, 0.0658, 0.25], ["O", "8f", 0.0212, 0.2291, 0.0743], ["O", "8f", 0.1808, 0.0861, 0.7826]], "relaxed_in": "r²SCAN", "starting_structure": "a calculated one from the Materials Project"}, "ground_state": {"method": "r²SCAN", "program": "our DFT code", "energy_above_hull_meV_per_atom": 0, "magnetic_order": "none"}, "notes_on_the_results": {"notes": ["VASP then ran DD-RSH-CAM on five of the defect's structures and on the perfect cell, with the atoms held. Those are the states that were stable in r²SCAN or might become so, and the hybrid hasn't tested any other charge. The valence-band top is the perfect cell's highest level, moved by r²SCAN's step from its k-point to the true top, and the gap of 5.7 eV is DD-RSH-CAM's by our DFT code. These values leave out spin–orbit coupling, which widens the ground state's gap by 0.02 eV. DD-RSH-CAM's share of exact exchange falls from 100% at short range to 25% at long range, which is the inverse of the crystal's electronic permittivity, and is half way between at 0.4 Å. Where a band edge is made of d levels whose shell isn't full, DD-RSH-CAM's gap can be far too wide: by 1 to 3 eV in the monoxides from MnO to NiO (Liu et al., 2020, J. Phys.: Condens. Matter 32, 015502). In our tests it is 0.7 eV too wide in TiO₂, whose shell is empty, and in LiCoO₂, whose cobalt has no moment, it is 6.5 eV where HSE06 gives 4.2.", "Its levels in DD-RSH-CAM aren't settled, since not every run finished soundly.", "Counting from the valence-band top, the study from r²SCAN's energies, in HSE06's gap of 3.7 eV, has (+1/0) at 1.92 eV; (0/−1) unsettled at 3.42 eV. That puts (+1/0) 1.80 eV below HSE06's conduction-band bottom. That study's energy at a charge of 0 isn't plain r²SCAN's, whose self-interaction tends to spread a carrier. The trapped electron's energy is taken from its orbital, as calculated in the same structure without that carrier.", "These further numbers aren't settled. By DD-RSH-CAM's own states, at +1, 0 and −1, (+1/0) lies 2.45 eV below the conduction-band bottom, and (0/−1) lies 0.52 eV below the conduction-band bottom."]}, "run_times": {"this_property": ["Our DFT code, r²SCAN DFPT permittivity and Born charges with their ground state (12 atoms, 96 k-points, further k-points of its own for the field's response): 17 s on 16 vCPUs (AMD EPYC).", "Our DFT code, RPA@r²SCAN dielectric matrix at one q-point with its ground state (12 atoms, 3 k-points, 768 empty bands, 150 eV screening cutoff): 10 s on 16 vCPUs (AMD EPYC).", "Our DFT code, DD-RSH-CAM single point (12 atoms, 48 k-points): 67 s on 16 vCPUs (AMD EPYC).", "Our DFT code, DD-RSH-CAM's screened stand-in single point with band energies (12 atoms, 48 k-points, bands at 3 k-points): 62 s on 16 vCPUs (AMD EPYC).", "Our DFT code, r²SCAN single point (12 atoms, 48 k-points): 9 s on 4 vCPUs (AMD EPYC).", "Our DFT code, HSE06 single point with band energies (12 atoms, 48 k-points, bands at 3 k-points): 54 s on 16 vCPUs (AMD EPYC).", "Our DFT code, r²SCAN single point with band energies (12 atoms, 108 k-points, bands at 4 k-points): 12 s on 4 vCPUs (AMD EPYC).", "Our DFT code, r²SCAN DFPT Γ-point phonons, permittivity and Born charges with their ground state (12 atoms, 96 k-points, further k-points of its own for the field's response): 31 s on 16 vCPUs (AMD EPYC).", "pydefect, finite-size charge corrections, 32 runs: 2 to 4 s each on 4 vCPUs, summing to 74 s.", "Its runs, timed or not, include those on the perfect crystal, and the semilocal search for the defect's structures."]}}